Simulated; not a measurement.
{"formula": "La3AuIn3", "space_group": "C2/m", "property": "electric field gradients and quadrupole couplings", "method": {"name": "r²SCAN", "program": "dft", "known_error": "These runs use's own PAW data, which differ from the ground state's."}, "notes": ["The gradients are for atoms at rest. Vzz is the tensor's principal value of largest size. A coupling is the size of eQVzz/h, for the isotope's tabulated quadrupole moment Q (Stone, IAEA, INDC(NDS)-0833, 2021). A site's number counts its element's sites in the structure's order.", "Spin–orbit coupling is left out, which can move the gradients at and beside Au and In. In our tests it moved some heavy elements' by next to nothing, and Bi's in Bi₂Se₃ by over half."], "caution": "Some of these results are doubtful; see the notes after them.", "values": {"sites": {"La1": {"Vzz_1e21_V_per_m2": -5.38, "asymmetry": 0.73, "isotope": "139La", "quadrupole_coupling_size_MHz": 26.8, "highest_NQR_line_MHz": 5.42}, "La2": {"Vzz_1e21_V_per_m2": 3.32, "asymmetry": 0.78, "isotope": "139La", "quadrupole_coupling_size_MHz": 16.5, "highest_NQR_line_MHz": 3.31}, "La3": {"Vzz_1e21_V_per_m2": 4.35, "asymmetry": 0.88, "isotope": "139La", "quadrupole_coupling_size_MHz": 21.6, "highest_NQR_line_MHz": 4.26}, "Au": {"Vzz_1e21_V_per_m2": 17.9, "asymmetry": 0.19, "Vzz_axis": "at 86° to its shortest bond (to In)", "isotope": "197Au", "quadrupole_coupling_size_MHz": 237, "highest_NQR_line_MHz": 119}, "In1": {"Vzz_1e21_V_per_m2": 8.76, "asymmetry": 0.08, "isotope": "115In", "quadrupole_coupling_size_MHz": 164, "highest_NQR_line_MHz": 27.2}, "In2": {"Vzz_1e21_V_per_m2": -7.54, "asymmetry": 0.96, "isotope": "115In", "quadrupole_coupling_size_MHz": 141, "highest_NQR_line_MHz": 21.6}, "In3": {"Vzz_1e21_V_per_m2": -6.58, "asymmetry": 0.9, "isotope": "115In", "quadrupole_coupling_size_MHz": 123, "highest_NQR_line_MHz": 19.1}}}, "structure": {"cell": {"a": 11.597, "b": 4.816, "c": 16.209, "beta": 112.1}, "sites": [["La", "4i", 0.0039, 0, 0.264], ["La", "4i", 0.178, 0, 0.5778], ["La", "4i", 0.3416, 0, 0.8854], ["Au", "4i", 0.3643, 0, 0.114], ["In", "4i", 0.0977, 0, 0.9611], ["In", "4i", 0.296, 0, 0.2677], ["In", "4i", 0.4638, 0, 0.5774]], "relaxed_in": "r²SCAN", "starting_structure": "a guess, made by putting other elements into a known structure and scaling its cell"}, "ground_state": {"method": "r²SCAN", "program": "dft", "energy_above_hull_meV_per_atom": 45, "magnetic_order": "none"}, "notes_on_the_results": {"notes": ["By Löwdin's projections in the DFT code, Au's d orbitals hold 9.58 electrons, and dxy + dx²−y² − (dxz + dyz)/2 − dz² is −0.02, with z along the axis of Vzz. These counts move charge from anions to cations, so they compare only between sites with like neighbours, and to about 0.03 electron. A positive imbalance makes Vzz more positive, but uneven p orbitals, which aren't counted, often outweigh it.", "The gradient at Au is less sure than the known error says. Those of linear gold(I) were 11 to 38% too small, and those of square-planar gold(III) up to 1.9 mm/s off, most of all where the measured one is near zero.", "At La1, La2, La3, In1, In2 and In3, a coarser mesh of k-points may change the gradient by up to a quarter, or by 0.04 × 10²¹ V/m² where it is small.", "Where the asymmetry is near 1, Vzz's sign and axis say little."]}, "run_times": {"this_property": ["r²SCAN single point with electric field gradients (14 atoms, 540 k-points): 44 s on 16 vCPUs (Intel Xeon).", "r²SCAN single point with electric field gradients on a coarser k-mesh as a check (14 atoms, 240 k-points): 3.1 min on 4 vCPUs (Intel Xeon).", "r²SCAN single point (14 atoms, 240 k-points): 22 s on 16 vCPUs (AMD EPYC).", "Together these used 30 vCPU-minutes."]}}